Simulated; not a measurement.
{"step": "AlH3F* → AlH2F* + H*", "face": "Al₃Ti(110)", "about": "Part of a network of reactions for the thermal atomic layer deposition of Al3Ti on itself. The slab was cut from the crystal at rev-vdW-DF2's lattice (a = 3.833, c = 8.610 Å), and is 8.1 Å thick, with its lowest 57% of atoms held and Al outermost. In rev-vdW-DF2 it had the lowest surface energy of 23 endings of 9 low-index faces that aren't polar, each in its smallest cell, at chemical potentials midway between those of the film's equilibria with its two neighbouring solids. In rev-vdW-DF2's tests of this slab with Cl, CO and an adatom, a finer k-mesh than the energies' moved an energy of adsorption by up to 0.03 eV (1.9%), a wider cell (where the site was the same) by 0.007 eV (0.5%), and more held layers by 0.07 eV (4.5%), where the percentages are of those energies' mean size.", "method": "Plane-wave PAW DFT in our DFT code. rev-vdW-DF2 made the structures and vibrations, from starts that learned potentials proposed, and r²SCAN+rVV10, optB88-vdW and RPBE are single points on those structures. optB88-vdW is close kin to rev-vdW-DF2, so their agreement shows little, and RPBE has no dispersion, so it binds large fragments too weakly. A star marks what is adsorbed. Each fragment is alone in its cell on a clean face, where a film that grows is crowded and rough. Energies are electronic, with no zero-point energy unless they say so. The slab is Al66Ti18, with its lowest 48 atoms held, in a cell of 1.40 nm² by 25 Å, with a dipole correction. Its k-mesh is 2×2 shifted for structures and 3×3 shifted for energies, which are extrapolated from a Gaussian smearing of 0.2 eV. Each energy had a search for lower electronic states. rev-vdW-DF2's also tested for a magnet, and the other methods have spin only where it found one. Wavenumbers are with the slab held still, so by the reduced mass the stretch of a bond to one of its atoms is too low, by up to about half where that atom is much the lighter. Reactants and products are each at their lowest found, and apart, from runs that aren't among those timed here. Atoms count as bonded within 1.22 times the sum of their covalent radii plus 0.1 Å, and hollows of different stacking aren't told apart.", "search": "The learned potential PET-MAD began 18 scans and 40 guesses with the bonds half made, and refined the lowest, which it also tried at 24 other places. Another learned potential climbed from 32 copies of the lowest tops. DFT tried 3 of the lowest paths, and a lower one may exist. Moves between sites and conformers are taken to be faster than the step. One calculator jumped between all these structures, which is the likely cause of any warning on its trajectory's energy.", "known_errors": ["Against 15 barriers of small molecules on Ru, Rh, Ir and NiAl, derived from measurements (three are those of functionals that match molecular beams, one of them RPBE), the mean absolute error was 0.41 eV (46% of the mean size) in rev-vdW-DF2, 0.50 (55%) in r²SCAN+rVV10, 0.35 (39%) in optB88-vdW and 0.16 (18%) in RPBE. On average rev-vdW-DF2 put the 7 from the gas 0.56 eV (77%) too low, the 5 splittings on the surface 0.29 eV (31%) too low and the 3 recombinations 0.28 eV (22%) too high. In rev-vdW-DF2, 29 differences between them of over 0.2 eV (0.87 on average) were 58% off, and 86% had the right sign. So rev-vdW-DF2 missed our pass mark (0.2 eV and 25%, with differences under 50% off and 85% right in sign). RPBE met it. Trends between faces are barely tested. No measured case had a halogen, a precursor or a large ligand, or was on Mo or a silicide.", "In all 26 whole reactions that were checked against tabulated enthalpies (of metal halides, carbonyls and RuO₄), all four methods put the way from the gaseous precursor to the film too far uphill, by a mean 1.6 to 1.9 eV a molecule (47% to 57% of the mean size). Their spread doesn't show this error, and how it's shared among the steps is unknown.", "A random 162 steps were searched again on PET-MAD alone, about three times as hard and from another seed. In rev-vdW-DF2 its top was over 0.1 eV lower (about 14% of a typical barrier) in 24, and that much higher in 11. Only 10 of the lower ones were converged saddles that lead to the products, and those were at most 0.5 eV lower.", "As a test of the program alone, VASP made r²SCAN+rVV10 single points on the same structures for 1099 steps of smaller fragments without spin. Its barriers differed from our DFT code's by a mean 0.004 eV (0.6% of their mean size), and by at most 0.03."], "outcome": "The top is a saddle that was converged on DFT's forces, with a negative curvature along its mode. DFT relaxations from its two sides gave the structures before and after it. Those could stop at 0.05 eV/Å, so either may be a shelf and no true minimum.", "top_above_the_reactants_eV": {"rev-vdW-DF2": 0.02, "r²SCAN+rVV10": 0.02, "optB88-vdW": 0.04, "RPBE": 0.01, "range": "0.03 eV, of values near zero (0.02 eV without RPBE)"}, "reaction_energy_eV": {"rev-vdW-DF2": -0.1, "r²SCAN+rVV10": -0.1, "optB88-vdW": -0.09, "RPBE": -0.13, "range": "0.04 eV, 38% of their mean size (0.01 eV without RPBE)", "signs": "agree"}, "rates": {"about": "By transition-state theory, at kT/h over the highest in free energy of the top and the two sides, with no tunnelling, diffusion or count of equivalent paths. Where two fragments meet, a constant is per site, and is to be multiplied by both coverages. The adsorbate's atoms vibrate harmonically on a rigid slab, with imaginary modes and those under 50 cm⁻¹ raised to that, which understates the entropy of what is loosely bound.", "°C": [200, 300, 400], "forward": {"rev-vdW-DF2_zero_point_change_to_the_top_eV": -0.03, "rev-vdW-DF2_prefactor_over_the_top_at_300_°C_per_s": "6.5e+12", "log10_rate_constant_per_s": {"rev-vdW-DF2": [12.9, 12.9, 13.0], "r²SCAN+rVV10": [12.9, 12.9, 12.9], "optB88-vdW": [12.7, 12.8, 12.8], "RPBE": [13.0, 13.0, 13.0], "range": [0.3, 0.2, 0.2], "range_without_RPBE": [0.2, 0.1, 0.2]}}, "backward": {"rev-vdW-DF2_zero_point_change_to_the_top_eV": -0.03, "rev-vdW-DF2_prefactor_over_the_top_at_300_°C_per_s": "7.2e+12", "log10_rate_constant_per_s": {"rev-vdW-DF2": [11.9, 12.1, 12.2], "r²SCAN+rVV10": [11.8, 12.0, 12.2], "optB88-vdW": [11.7, 12.0, 12.1], "RPBE": [11.6, 11.9, 12.1], "range": [0.3, 0.2, 0.1], "range_without_RPBE": [0.2, 0.1, 0.1]}}}, "in_rev-vdW-DF2": {"apart": {"AlH3F*": "Al to 2 Al and 1 Ti; F to 1 Al; H to 1 Al; H to 1 Al and 1 Ti", "AlH2F*": "Al to 4 Al and 1 Ti; F to 1 Al; H to 1 Al", "H*": "H to 2 Al and 1 Ti"}, "along_the_path": {"before": {"eV_against_the_top_on_the_structures_mesh": -0.02, "parting_Al1–H3_Å": 1.84, "bonded": "Al to 3 Al and 1 Ti; F to 1 Al; H to 1 Al and 1 Ti; H to 1 Al"}, "top": {"eV_against_the_top_on_the_structures_mesh": 0.0, "parting_Al1–H3_Å": 2.06, "bonded": "Al to 3 Al and 1 Ti; F to 1 Al; H to 1 Al and 1 Ti; H to 1 Al"}, "after": {"eV_against_the_top_on_the_structures_mesh": 0.0, "parting_Al1–H3_Å": 2.25, "bonded": "Al to 3 Al and 1 Ti; F to 1 Al; H to 2 Al and 1 Ti; H to 1 Al"}}, "at_the_top": {"bonds_to_the_slab_Å": {"Al1–Al(s)": [2.65, 2.93, 3.07], "Al1–Ti(s)": [2.78], "F2–Al(s)": [1.91], "H3–Ti(s)": [1.86], "H3–Al(s)": [1.89], "H4–Al(s)": [1.77]}, "own_bonds_Å": {"Al1–F2": 1.84, "Al1–H4": 1.77, "Al1–H5": 1.59}, "bader_charge_e": -1.7, "bader_charges_e": {"Al1": 1.76, "F2": -0.98, "H3": -0.91, "H4": -0.87, "H5": -0.7}, "work_function_eV": {"clean": 4.3, "with_it": 4.52}, "d_band_centre_of_the_bonded_atoms_when_clean_eV": 1.23, "largest_move_of_a_slab_atom_Å": 0.13, "wavenumbers_cm-1": "131i 125 147 224 239 300 460 468 535 598 730 1172 1228 1289 1847", "structure_Å": "Al1 0.00 0.00 1.48; F2 0.96 -1.53 1.85; H3 -1.49 -0.56 0.18; H4 1.12 1.34 1.77; H5 -1.05 0.14 2.68; Ti(s) -0.38 -0.18 -1.26; Al(s) 1.08 2.00 0.12; Al(s) -1.70 2.04 -0.04; Al(s) 1.10 -2.35 0.12; Al(s) -1.69 -2.42 -0.08"}}, "run_times": ["a search for a fragment's poses with the learned potential PET-MAD (89 atoms): 235 s on 16 vCPUs (Intel Xeon).", "a search for a step's saddles with the learned potential PET-MAD (89 atoms): 360 s on 16 vCPUs (AMD EPYC).", "rev-vdW-DF2 search for a saddle and its ends in our DFT code, with the learned potential PET-MAD choosing the steps (89 atoms): 467 s on 16 vCPUs (AMD EPYC).", "rev-vdW-DF2 relaxation of a slab in our DFT code (84 atoms): 22 s on 16 vCPUs (AMD EPYC).", "rev-vdW-DF2 single point on a slab in our DFT code, with a search for lower electronic states, 3 runs (84 to 89 atoms): 16 to 228 s each on 16 vCPUs (AMD EPYC).", "r²SCAN+rVV10 single point on a slab in our DFT code, with a search for lower electronic states, 2 runs (84 to 89 atoms): 87 to 94 s each on 16 vCPUs (AMD EPYC).", "optB88-vdW single point on a slab in our DFT code, with a search for lower electronic states, 2 runs (84 to 89 atoms): 23 to 40 s each on 16 vCPUs (AMD EPYC).", "RPBE single point on a slab in our DFT code, with a search for lower electronic states, 2 runs (84 to 89 atoms): 21 to 36 s each on 16 vCPUs (AMD EPYC).", "searches for saddles and their ends with a learned potential, and not DFT (89 atoms): 24 s on one shared H100.", "rev-vdW-DF2 force constants of an adsorbate by finite differences in our DFT code (89 atoms): 717 s on 16 vCPUs (Intel Xeon)."]}